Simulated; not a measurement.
{"property": "migration barrier of a dopant or an impurity", "host": "Nb", "host_structure": "bcc", "guest": "Mn", "defect": "Mn on a site of Nb, paired with a vacancy of Nb", "definition": "The highest point of the lowest path that was found on which the guest can travel without end in at least one direction, counted from the defect's lowest form (a form is a relaxed local minimum). As for diffusion in equilibrium, the path needn't pass through that form, though a guest that starts there has to get out of it first. Only paths on which the vacancy stays within 4.7 Å of the guest's site count, so the path has any way that the vacancy needs round the guest as well as their exchange. It leaves out the energy to form the vacancy.", "method": "Plane-wave PAW DFT in our DFT code, on the host's r²SCAN lattice, with the supercell fixed and all atoms free. Forms were relaxed from many starts and joined by climbing-image elastic bands, in r²SCAN at 420 eV, in 128 sites with 2×2×2 k-points. In all it took 9 relaxations and 9 bands in r²SCAN. r²SCAN's barrier is from single points on the deciding structures, at 520 eV with 4×4×4 k-points. The moments were free, from one start in which none was reversed. There is no zero-point, thermal, spin–orbit or added dispersion term.", "known_errors": "r²SCAN missed 10 measured activation energies of solutes in Cu and Al by 0.23 eV on average (at worst 0.56 too low). No other host was checked. The search can miss a lower form or path. A second one, with other random starts and twice the effort, moved 3 of 97 barriers by over 0.1 eV. VASP, on the same structures, came within 0.02 eV of 18 r²SCAN barriers of closed-shell defects in hosts with a gap, on average, and 0.11 at worst.", "migration_barrier_eV": {"r2SCAN": 0.79}, "r2SCAN_barrier_is_for_travel": "in all three dimensions", "highest_hop_in_which_the_guest_moves": {"top_over_the_lowest_form_eV": {"r2SCAN": 0.79}, "top_over_its_own_lower_end_in_r2SCAN_as_relaxed_eV": 0.69}, "diffusion_by_thermal_vacancies": {"about": "The activation energy is the formation energy, less the binding (positive if they attract), plus the migration barrier, all in r²SCAN.", "r2SCAN_vacancy_formation_eV": 2.82, "r2SCAN_binding_of_the_lowest_pair_eV": 0.22, "r2SCAN_activation_energy_eV": 3.39}, "directions": {"about": "These are r²SCAN's as relaxed, and those by extent count from form A. Directions and planes are in the conventional cell, and stand for their equivalents, which together may span more dimensions than one path does. All but the lowest had a lighter search, and so are upper bounds.", "r2SCAN_barriers_by_extent_of_travel_eV": {"in all three dimensions": 0.85}}, "path": {"about": "Structures and energies here are r²SCAN's as relaxed, before the final single points, and energies count from form A. A letter stands for all of a form's copies by symmetry, and a hop may be taken either way. Up to five of the lowest forms are listed, with those on the path. Other atoms than those named may lie well off their sites.", "forms": {"A": {"r2SCAN_energy_eV": 0.0, "is": "Mn on a site of Nb, with a site of Nb empty 3.3 Å from its own. Nearest to the guest are 8 Nb at 2.79 to 2.87 Å and 5 Nb at 3.13 to 3.23 Å."}, "B": {"r2SCAN_energy_eV": 0.16, "is": "Mn on a site of Nb, with a site of Nb empty 2.9 Å from its own. Nearest to the guest are 7 Nb at 2.84 to 2.88 Å and 6 Nb at 3.14 to 3.28 Å."}, "C": {"r2SCAN_energy_eV": 0.26, "is": "Mn on a site of Nb, with a site of Nb empty 4.7 Å from its own. Nearest to the guest are 8 Nb at 2.85 to 2.90 Å and 6 Nb at 3.24 to 3.30 Å."}}, "hops": [{"hop": 1, "between": ["B", "A"], "largest_moves": "Nb by 2.5 Å", "r2SCAN_energies_along_it_eV": [0.16, 0.21, 0.41, 0.56, 0.35, 0.04, 0.0]}, {"hop": 2, "between": ["B", "B"], "largest_moves": "Mn by 2.9 Å", "r2SCAN_energies_along_it_eV": [0.16, 0.2, 0.31, 0.6, 0.85, 0.52, 0.2, 0.16], "is_the_highest": true}], "a_sequence_of_hops_that_repeats": [1, 2, 1], "at_the_highest_saddle": "Nearest to the guest are 6 Nb at 2.84 Å and at least 6 Nb at 3.44 Å."}, "r2SCAN_as_relaxed_by_sites_in_the_supercell_eV": {"128": 0.85}, "structures": {"about": "The cells are the host's r²SCAN ones. The atoms are those within 4.5 Å of the guest, in Å from it, as r²SCAN relaxed them. The saddle needn't lie beside the lowest form.", "space_group": "Im-3m (229)", "conventional_cell_ang": [[3.303, 0.0, 0.0], [0.0, 3.303, 0.0], [0.0, 0.0, 3.303]], "supercell_ang": [[0.0, 13.213, 0.0], [13.213, 0.0, 0.0], [0.0, 0.0, -13.213]], "lowest_form": ["Mn 0.00 0.00 0.00", "Nb -1.50 -1.66 -1.66", "Nb -1.50 1.66 -1.66", "Nb -1.50 1.66 1.66", "Nb -1.50 -1.66 1.66", "Nb 1.86 1.54 -1.54", "Nb 1.87 1.54 1.54", "Nb 1.87 -1.54 1.54", "Nb 1.87 -1.54 -1.54", "Nb -3.13 0.00 0.00", "Nb 0.15 3.23 0.00", "Nb 0.15 -3.23 0.00", "Nb 0.15 0.00 3.23", "Nb 0.15 0.00 -3.23"], "highest_saddle": ["Mn 0.00 0.00 0.00", "Nb 0.84 0.84 2.58", "Nb -0.84 -0.84 -2.58", "Nb -0.84 2.58 0.84", "Nb -2.58 0.84 -0.84", "Nb 0.84 -2.58 -0.84", "Nb 2.58 -0.84 0.84", "Nb -0.88 2.35 -2.35", "Nb 2.35 2.35 0.88", "Nb -2.35 -2.35 -0.88", "Nb 2.35 -0.88 -2.35", "Nb 0.88 -2.35 2.35", "Nb -2.35 0.88 2.35", "Nb -2.29 -2.29 2.29", "Nb 2.29 2.29 -2.29", "Nb -4.13 -0.74 0.74", "Nb -0.74 -4.13 0.74", "Nb -0.74 -0.74 4.13", "Nb 4.13 0.74 -0.74", "Nb 0.74 0.74 -4.13", "Nb 0.74 4.13 -0.74"]}, "warnings_in_any_run_including_those_set_aside": {"cutoff_below_recommended": "The cutoff of 420 eV is below the recommended 500 eV."}, "run_times": ["a stretch of the search, which is many r²SCAN relaxations and elastic bands, in our DFT code, 3 runs (127 atoms): 4,114 to 6,790 s each on 32 vCPUs (AMD EPYC, Intel Xeon).", "r²SCAN single point, at the higher cutoff and on the finer mesh, in our DFT code, 10 runs (127 atoms): 605 to 1,180 s each on 32 vCPUs (AMD EPYC, Intel Xeon).", "r²SCAN relaxation and single point of a cell without the pair, in our DFT code, 2 runs (127 to 128 atoms): 572 to 763 s each on 16 vCPUs (AMD EPYC).", "r²SCAN relaxation and single point of a cell without the pair, in our DFT code, 2 runs (128 atoms): 932 to 1,141 s each on 32 vCPUs (AMD EPYC, Intel Xeon)."]}